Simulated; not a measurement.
{"formula": "TaCrP", "space_group": "P4/nmm", "property": "optical response and colour of a metal", "method": {"name": "r²SCAN", "program": "dft", "known_error": "In our tests on 21 metals, its reflectance near 633 nm missed the measured one by 4 percentage points in the median, but by 19 to 28 in copper, TiN and AuAl₂, and in an earlier test by 38 in VN."}, "notes": ["The spectrum is that of independent particles, without local fields or spin–orbit coupling. The free electrons' damping isn't calculated, but taken as 0.1 eV. The transitions between bands are smeared by 0.1 eV, and their lifetimes, which would smooth peaks and dips, are left out.", "A reflectance is a flat surface's at normal incidence, and the colour is that of its mirror reflection in daylight. They and ε are means over polarisations. The film is free-standing and has that mean ε, and the sunlight is AM1.5G. The sphere is far smaller than the wavelength, and a value for a range is a mean over photon energy. The dip is the lowest clear local minimum from 390 to 750 nm, and its place is only rough.", "These are the figures of the magnetic order that is given, and can change much with that order. The plasma energy and colour can be far off if the moments are false.", "The lowest plasmon is taken as the first energy at which ε₁ rises through zero with an ε₂ under 2, or under 5 if that zero is sharp. The strongest peak of energy loss can lie far higher. Over 8 eV ε₁ often grazes zero, so the plasmon can be many eV wide, and another zero could have counted. Its energy hasn't been tested against measurement.", "The remaining notes are on the crystal's structure and ground state.", "r²SCAN puts the magnetic metals Cr, Fe and Co too low in energy beside many of their compounds, so one that has been made can seem unstable, most of all where that element is among its competing phases.", "r²SCAN can give a metal moments that are too large, or that the real one lacks, and can choose the wrong order."], "caution": "The crystal's structure or ground state is in some doubt; see the notes after the results.", "values": {"unscreened_plasma_energy_of_free_electrons_eV": 3.17, "least_unscreened_plasma_energy_over_polarisations_eV": 2.59, "polarisation_of_plasmon_and_onset": "across c", "lowest_plasmon_eV": 22.15, "interband_onset_eV": null, "reflectance_percent": {"450 nm": 59, "550 nm": 58, "633 nm": 55, "650 nm": 55}, "permittivity_at_633_nm": {"ε1": 8.2, "ε2": 27}, "dip_in_reflectance": {"wavelength_nm": 630, "reflectance_percent": 55}, "interband_ε2": {"0.5 eV": 64, "0.75 eV": 52, "1 eV": 41, "1.25 eV": 38, "1.5 eV": 37, "2 eV": 27, "3 eV": 20, "5 eV": 7.5}, "colour_CIELAB": {"L*": 81, "a*": -3, "b*": -1, "C*": 3}, "sunlight_absorbed_by_an_opaque_piece_percent": 40, "daylight_through_a_10_nm_film_percent": 14, "width_of_hyperbolic_range_eV": 0.0, "absorption_of_a_small_sphere_in_water_um2_per_um3": {"400 to 700 nm": 9.8, "700 to 1350 nm": 3.6}, "mean_interband_ε2_from_800_to_2500_nm": 45}, "structure": {"origin_choice": 2, "cell": {"a": 3.531, "c": 6.487}, "sites": [["Ta", "2c", 0.25, 0.25, 0.3521], ["Cr", "2a", 0.75, 0.25, 0], ["P", "2c", 0.25, 0.25, 0.7502]], "relaxed_in": "r²SCAN", "starting_structure": "a calculated one from the Alexandria database"}, "ground_state": {"method": "r²SCAN", "program": "dft", "energy_above_hull_meV_per_atom": 66, "magnetic_order": "antiferromagnetic"}, "notes_on_the_results": {"notes": ["The free electrons' plasma energy is 3.17 eV (3.4 across c and 2.6 along c). The plasmon is given for light polarised across c, where the crystal conducts best. That polarisation's ε₁ first rises through zero at 0.63 eV, but with an ε₂ of 52 that is too damped to count as a plasmon. The lowest zero that is sharp, or has little loss, is the plasmon at 22.15 eV.", "Up to 8 eV, the mean ε₂ of the transitions between bands has local peaks of 9.0 at 5.9 eV and 12 at 7.3 eV. For light polarised across c, the ε₂ of the transitions between bands is already over 1 at 0.3 eV, the lowest energy that is looked at, so no onset is given. A clear window, in which it stays under 1 just above the plasmon, is looked for only where the plasmon lies under 5 eV.", "The absorption of a small sphere of it in water has no strong, clear peak between 0.5 and 5 eV, but rises to 62 μm² per μm³ by 5 eV. The sphere's plasmon needs ε₁ near −3.5 and a small ε₂.", "From 7.33 eV to 7.73 eV, ε₁ is negative for one polarisation and positive for another, and that is the widest of several such stretches. But to count as hyperbolic it has to be larger in size than ε₂ in both, and no such range is 0.05 eV wide. Within that stretch it comes nearest at 7.40 eV, where ε is −1.3 + 12i across c and 1.1 + 10i along c.", "The remaining notes are on the crystal's structure and ground state.", "The crystal lies 66 meV per atom above another structure of this formula, one from the Materials Project in space group Pnma."]}, "run_times": {"this_property": ["r²SCAN single point with independent-particle optics (6 atoms, 1,152 k-points, 79 bands, k·p interpolation between the k-points, spin-polarised): 2.4 min on 4 vCPUs (Intel Xeon)."]}}